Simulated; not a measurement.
{"formula": "C8H12Cl2N2O2", "space_group": "P-1", "property": "electric field gradients and quadrupole couplings", "method": {"name": "r²SCAN+rVV10", "program": "dft", "known_error": "In our tests on 74 crystals, 83 quadrupole couplings of various elements lay typically 10% from the measured ones, and within 25% four times in five, though small ones can be far off."}, "notes": ["The gradients are for atoms at rest. Vzz is the tensor's principal value of largest size. A coupling is the size of eQVzz/h, for the isotope's tabulated quadrupole moment Q (Stone, IAEA, INDC(NDS)-0833, 2021). A site's number counts its element's sites in the structure's order.", "Our tests had no ²H, and no ¹⁴N in a molecule. Where water or a CH₃, NH₃ or NH₄ group turns, a measured coupling is an average, and can be far smaller.", "The remaining notes are on the crystal's structure and ground state.", "In a crystal of molecules, the gap in r²SCAN+rVV10 was typically 35 to 45% narrower than by G₀W₀ in our tests."], "structure": {"cell": {"a": 6.326, "b": 9.071, "c": 9.323, "alpha": 68.96, "beta": 87.85, "gamma": 81.79}, "sites": [["C", "2i", 0.0351, 0.4789, 0.3557], ["C", "2i", 0.0715, 0.077, 0.2487], ["C", "2i", 0.1082, 0.8504, 0.9987], ["C", "2i", 0.1316, 0.3541, 0.5051], ["C", "2i", 0.2175, 0.9586, 0.0553], ["C", "2i", 0.2529, 0.9811, 0.3584], ["C", "2i", 0.3572, 0.4232, 0.671], ["C", "2i", 0.3789, 0.5132, 0.7773], ["H", "2i", 0.006, 0.4214, 0.2758], ["H", "2i", 0.0244, 0.2642, 0.5539], ["H", "2i", 0.0348, 0.7648, 0.0955], ["H", "2i", 0.1501, 0.5627, 0.3062], ["H", "2i", 0.2228, 0.7849, 0.9456], ["H", "2i", 0.2158, 0.9881, 0.4705], ["H", "2i", 0.286, 0.2954, 0.4846], ["H", "2i", 0.301, 0.0381, 0.9599], ["H", "2i", 0.2904, 0.8572, 0.3677], ["H", "2i", 0.2901, 0.6327, 0.741], ["H", "2i", 0.3339, 0.8859, 0.1445], ["H", "2i", 0.4527, 0.4831, 0.2085], ["O", "2i", 0.0604, 0.8302, 0.7131], ["O", "2i", 0.4824, 0.6547, 0.359], ["N", "2i", 0.0591, 0.0559, 0.1133], ["N", "2i", 0.1609, 0.4311, 0.6144], ["Cl", "2i", 0.2858, 0.4036, 0.9655], ["Cl", "2i", 0.4942, 0.0685, 0.2971]], "relaxed_in": "r²SCAN+rVV10", "starting_structure": "a measured one from the Crystallography Open Database"}, "values": {"sites": {"C1": {"Vzz_1e21_V_per_m2": 3.12, "asymmetry": 0.48}, "C2": {"Vzz_1e21_V_per_m2": 3.18, "asymmetry": 0.5}, "C3": {"Vzz_1e21_V_per_m2": 2.97, "asymmetry": 0.49}, "C4": {"Vzz_1e21_V_per_m2": 2.91, "asymmetry": 0.51}, "C5": {"Vzz_1e21_V_per_m2": 3.04, "asymmetry": 0.41}, "C6": {"Vzz_1e21_V_per_m2": 4.8, "asymmetry": 0.42}, "C7": {"Vzz_1e21_V_per_m2": 3.09, "asymmetry": 0.49}, "C8": {"Vzz_1e21_V_per_m2": 4.86, "asymmetry": 0.41}, "H1": {"Vzz_1e21_V_per_m2": 2.71, "asymmetry": 0.09, "isotope": "2H", "quadrupole_coupling_size_MHz": 0.187, "highest_NQR_line_MHz": 0.145}, "H2": {"Vzz_1e21_V_per_m2": 2.7, "asymmetry": 0.05, "isotope": "2H", "quadrupole_coupling_size_MHz": 0.186, "highest_NQR_line_MHz": 0.142}, "H3": {"Vzz_1e21_V_per_m2": 2.66, "asymmetry": 0.06, "isotope": "2H", "quadrupole_coupling_size_MHz": 0.184, "highest_NQR_line_MHz": 0.141}, "H4": {"Vzz_1e21_V_per_m2": 2.58, "asymmetry": 0.08, "isotope": "2H", "quadrupole_coupling_size_MHz": 0.179, "highest_NQR_line_MHz": 0.137}, "H5": {"Vzz_1e21_V_per_m2": 2.72, "asymmetry": 0.04, "isotope": "2H", "quadrupole_coupling_size_MHz": 0.188, "highest_NQR_line_MHz": 0.143}, "H6": {"Vzz_1e21_V_per_m2": 2.73, "asymmetry": 0.05, "isotope": "2H", "quadrupole_coupling_size_MHz": 0.188, "highest_NQR_line_MHz": 0.144}, "H7": {"Vzz_1e21_V_per_m2": 2.7, "asymmetry": 0.03, "isotope": "2H", "quadrupole_coupling_size_MHz": 0.187, "highest_NQR_line_MHz": 0.142}, "H8": {"Vzz_1e21_V_per_m2": 2.63, "asymmetry": 0.05, "isotope": "2H", "quadrupole_coupling_size_MHz": 0.182, "highest_NQR_line_MHz": 0.138}, "H9": {"Vzz_1e21_V_per_m2": 2.61, "asymmetry": 0.03, "isotope": "2H", "quadrupole_coupling_size_MHz": 0.18, "highest_NQR_line_MHz": 0.137}, "H10": {"Vzz_1e21_V_per_m2": 2.57, "asymmetry": 0.03, "isotope": "2H", "quadrupole_coupling_size_MHz": 0.178, "highest_NQR_line_MHz": 0.134}, "H11": {"Vzz_1e21_V_per_m2": 2.68, "asymmetry": 0.08, "isotope": "2H", "quadrupole_coupling_size_MHz": 0.185, "highest_NQR_line_MHz": 0.142}, "H12": {"Vzz_1e21_V_per_m2": 2.8, "asymmetry": 0.05, "isotope": "2H", "quadrupole_coupling_size_MHz": 0.193, "highest_NQR_line_MHz": 0.147}, "O1": {"Vzz_1e21_V_per_m2": -14.9, "asymmetry": 0.29, "isotope": "17O", "quadrupole_coupling_size_MHz": 9.2, "highest_NQR_line_MHz": 2.72}, "O2": {"Vzz_1e21_V_per_m2": -14.6, "asymmetry": 0.33, "isotope": "17O", "quadrupole_coupling_size_MHz": 9.01, "highest_NQR_line_MHz": 2.65}, "N1": {"Vzz_1e21_V_per_m2": -8.37, "asymmetry": 0.01, "isotope": "14N", "quadrupole_coupling_size_MHz": 4.14, "highest_NQR_line_MHz": 3.11}, "N2": {"Vzz_1e21_V_per_m2": -8.51, "asymmetry": 0.01, "isotope": "14N", "quadrupole_coupling_size_MHz": 4.21, "highest_NQR_line_MHz": 3.17}, "Cl1": {"Vzz_1e21_V_per_m2": 36.4, "asymmetry": 0.05, "Vzz_axis": "towards a neighbouring C", "isotope": "35Cl", "quadrupole_coupling_size_MHz": 72.0, "highest_NQR_line_MHz": 36.0}, "Cl2": {"Vzz_1e21_V_per_m2": 36.3, "asymmetry": 0.03, "Vzz_axis": "towards a neighbouring C", "isotope": "35Cl", "quadrupole_coupling_size_MHz": 71.7, "highest_NQR_line_MHz": 35.9}}}, "ground_state": {"method": "r²SCAN+rVV10", "program": "dft", "energy_above_hull_meV_per_atom": 273, "magnetic_order": "none"}, "notes_on_the_results": {"notes": ["By Löwdin's projections, Cl1's p orbital along the axis of Vzz holds 1.28 electrons, and the two across it 1.96 each on average; Cl2's p orbital along the axis of Vzz holds 1.27 electrons, and the two across it 1.96 each on average. These counts move charge from anions to cations, so they compare only between sites with like neighbours, and to about 0.03 electron. In our tests such counts followed large changes of a gradient, but not always those of about 10%.", "The remaining notes are on the crystal's structure and ground state.", "Its volume ends 9% smaller than in the measured structure from which it began. The calculation leaves out thermal and zero-point expansion."]}, "run_times": {"this_property": ["r²SCAN+rVV10 single point with electric field gradients (52 atoms, 80 k-points): 21 s on 16 vCPUs (AMD EPYC).", "r²SCAN+rVV10 single point (52 atoms, 80 k-points): 33 s on 16 vCPUs (AMD EPYC).", "Together these used 14 vCPU-minutes."]}}